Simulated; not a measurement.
{"formula": "Sr3LaMn4O12", "space_group": "Im-3m", "property": "relaxed structure and formation energy", "method": {"name": "r²SCAN+U (U = 1.7 eV on Mn)", "program": "dft", "known_error": "On oxides and halides with a U in our tests, it missed measured formation enthalpies by 0.03 eV per atom and volumes by 1% on average. Its competing phases and elements may have used any of our builds. Put on one zero, their energies agreed within 0.13 meV per atom in nine of ten, but about one magnetic run in fifty ended in another state."}, "notes": ["A learned potential took the relaxation's first steps, and DFT finished it. No distortion of lower symmetry was looked for, except any that an order of spins or orbitals brings, so the crystal may be unstable against one.", "The hull is built from a list of measured and predicted phases of these elements, in the same method. Most of those were relaxed by a learned potential and then loosely by DFT, which in a few left the potential's cell as it was.", "The energies of the metals with a U, and of O₂, F₂ and Cl₂, each have a shift that is fitted to measured formation enthalpies.", "The states at the Fermi level are averaged over about 0.1 eV.", "The formation energy is relative to fcc Sr (ferromagnetic in r²SCAN, unlike the real metal; the moments lower that metal by about 8 meV per Sr atom), double hcp La, Mn's fitted energy and O₂'s fitted energy.", "The relaxed crystal is itself among the listed phases, one from the Materials Project.", "r²SCAN+U can choose the wrong magnetic order, or give one to a crystal that really has none."], "caution": "Some of these results are doubtful; see the notes after them.", "structure": {"cell": {"a": 7.665}, "sites": [["Sr", "6b", 0, 0.5, 0.5], ["La", "2a", 0, 0, 0], ["Mn", "8c", 0.25, 0.25, 0.25], ["O", "24h", 0, 0.2467, 0.2467]], "relaxed_in": "r²SCAN+U (U = 1.7 eV on Mn)", "before_relaxation": {"source": "a calculated one from the Alexandria database", "space_group": "Im-3m", "cell": {"a": 7.782}, "sites": [["Sr", "6b", 0, 0.5, 0.5], ["La", "2a", 0, 0, 0], ["Mn", "8c", 0.25, 0.25, 0.25], ["O", "24h", 0, 0.2458, 0.2458]]}}, "values": {"formation_energy_eV_per_atom": -2.666, "energy_above_hull_meV_per_atom": 10, "band_gap_eV": 0.0, "states_at_fermi_level_per_eV_per_atom": 0.09, "unenhanced_sommerfeld_coefficient_mJ_per_K2_per_mol_of_atoms": 0.22, "density_g_per_cm3": 6.0, "volume_Å3_per_atom": 11.26, "magnetic_order": "antiferromagnetic", "kind_of_order_is_decided_in_this_method": false, "net_moment_μB_per_formula_unit": 0.0, "dimensions_of_bonding": 3, "is_polar": false, "nearest_neighbours_Å": {"Mn–O": 1.92, "La–O": 2.67, "Sr–O": 2.71}, "neighbours": {"Sr": "12 O (8 at 2.71 and 4 at 2.75 Å) [SrO₁₂ cuboctahedron]", "La": "12 O at 2.67 Å [LaO₁₂ cuboctahedron]", "Mn": "6 O at 1.92 Å [MnO₆ octahedron]", "O": "2 Mn at 1.92 Å (178° apart), 1 La at 2.67 Å and 3 Sr (2 at 2.71 and 1 at 2.75 Å)"}, "shortest_distances_of_other_pairs_Å": {"Sr–Mn": 3.32, "La–Mn": 3.32, "Sr–Sr": 3.83, "Sr–La": 3.83, "Mn–Mn": 3.83}, "lowest_mixture_of_other_formulas": [{"formula": "SrMnO3", "space_group": "C222_1", "share_of_atoms": 0.5, "formation_energy_eV_per_atom": -2.551, "structure_is_from": "the Materials Project"}, {"formula": "SrLaMn2O6", "space_group": "I-42m", "share_of_atoms": 0.5, "formation_energy_eV_per_atom": -2.801, "structure_is_from": "the Materials Project"}], "energy_above_that_mixture_meV_per_atom": 10}, "notes_on_the_results": {"notes": ["Through its 12 O, Sr shares faces with 4 Sr, 2 La and 8 Mn, and corners with 8 Sr and 4 La. Through its 12 O, La shares faces with 6 Sr and 8 Mn, and corners with 12 Sr. Through its 6 O, Mn shares faces with 6 Sr and 2 La, and corners with 6 Mn (Mn–O–Mn 178°).", "Another structure of this formula, one from the Materials Project in space group P-42m, lies 1 meV per atom above the crystal, which counts as a tie, and has nearly the same volume.", "The magnetic order is undecided, since the lowest states are too close to rank with confidence.", "In its magnetic order, a distortion strains the crystal by up to 1.2%, which is averaged out in the structure that is given. Before that averaging, Mn has 6 O (2 at 1.89 and 4 at 1.93 Å).", "Occupations of the d shells' natural orbitals, out of 1 for each spin, with U = 1.7 eV on Mn: Mn, majority 1.00, 0.99 × 2, 0.61, 0.49 and minority 0.28, 0.26, 0.14 × 2, 0.12.", "The electrons with a U may settle in several states, and this is the lowest that a search found in this cell.", "The crystal comes out as a metal with its U, which suits insulators: a U favours moments, and an order of charges or orbitals that would open a gap can be missed."]}, "run_times": {"relaxation_and_ground_state": ["The learned potential PET-OMat, first guess at the structure, which DFT may not use (20 atoms): 10 s on 4 vCPUs (AMD EPYC).", "r²SCAN+U single point, 13 runs: from 13 s (20 atoms, 5×5×5 k-mesh, light settings) to 45 s (20 atoms, 4×4×4 k-mesh, spin-polarised) on 4 vCPUs (Intel Xeon), summing to 5.5 min.", "r²SCAN+U single point, 7 runs (spin-polarised): from 20 s (20 atoms, 5×5×5 k-mesh, light settings) to 77 s (40 atoms, 256 k-points) on 16 vCPUs (Intel Xeon), summing to 4.3 min.", "r²SCAN+U search for the lowest filling of the orbitals, 2 runs (spin-polarised, light settings): 28 s (40 atoms, 8 k-points) and 33 s (20 atoms, 3×3×3 k-mesh) on 4 vCPUs (Intel Xeon).", "r²SCAN+U relaxation, 4 runs (spin-polarised): from 20 s (20 atoms, 6×6×6 k-mesh, 4 steps) to 39 s (40 atoms, 5×5×5 k-mesh, 5 steps) on 16 vCPUs (Intel Xeon), summing to 1.9 min.", "r²SCAN+U single point (40 atoms, 54 k-points, spin-polarised, light settings): 33 s on 16 vCPUs (Intel Xeon).", "r²SCAN+U single point with band energies (40 atoms, 256 k-points, bands at 58 k-points, spin-polarised): 2.4 min on 16 vCPUs (Intel Xeon).", "Together these used 2.9 vCPU-hours."]}}